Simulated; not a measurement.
{"title": "Inhibitor's displacement, on α-cristobalite SiO₂(101) with 4.9 single silanols per nm²: first SiMe₃(NMe₂) binds at O–H and loses NMe₂ as HNMe₂; and in this step Zr(NMe₂)₄ displaces the grafted silyl group, which leaves with NMe₂", "sort": "inhibitor's displacement", "process": "Steps of this sort occur in area-selective deposition. These molecules and this surface are one of many combinations that were calculated for comparison, and need not be a working process.", "equation": "O–SiMe₃* + Zr(NMe₂)₄ → O–Zr(NMe₂)₃* + SiMe₃(NMe₂)", "notation": "A star marks what is bound to the surface. The atoms before a grafted atom count the surface's hydrogens that its ligands have taken, and it may be bonded to more. Me is methyl and NMe₂ is dimethylamido.", "surface": "α-cristobalite SiO₂(101) with 4.9 single silanols per nm², carrying the product of O–H* + SiMe₃(NMe₂) → O–SiMe₃* + HNMe₂. Its Si atom is bonded to one O of the face's own", "molecules": ["SiMe₃(NMe₂), (dimethylamino)trimethylsilane (DMATMS)", "Zr(NMe₂)₄, tetrakis(dimethylamido)zirconium (TDMAZ)"], "series": [{"series": "on α-cristobalite SiO₂(101) with 4.9 single silanols per nm²: first SiMe₃(NMe₂) binds at O–H and loses NMe₂ as HNMe₂; and in this step M(NMe₂)₄ displaces the grafted silyl group, which leaves with NMe₂", "what_changes": "the central atom M", "here": "Zr"}, {"series": "on α-cristobalite SiO₂(101) with 4.9 single silanols per nm²: first SiMe₃(NMe₂) binds at O–H and loses NMe₂ as HNMe₂; and in this step ZrL₄ displaces the grafted silyl group, which leaves with L", "what_changes": "the ligand L", "here": "NMe₂"}, {"series": "on α-cristobalite SiO₂(101) with 4.9 single silanols per nm²: first SiMe₃(NMe₂) binds at O–H and loses NMe₂ as HNMe₂; and in this step a precursor of Zr displaces the grafted silyl group, which leaves with NMe₂", "what_changes": "the rest of the precursor", "here": "Zr(NMe₂)₄"}], "method": {"slab": "The slab was cut from the bulk crystal, with two sheets of tetrahedra. Its lowest layers are held at the bulk's places, and their cut bonds are capped with H. Its top was annealed with the learned potential PET-MAD-S 1.6, and r²SCAN+rVV10 then chose among several forms. The cell has r²SCAN+rVV10's own lattice constants. For this record DFT relaxed all but the 40 held atoms of the slab's 124 (Si₃₃C₃H₂₄O₆₄), in a periodic cell of 12.86 by 12.86 Å at 99° (1.63 nm²) that is 30 Å high.", "dft": "Plane-wave PAW DFT in our DFT code, with a cutoff of 540 eV (around which the plane waves fade out), the Γ point alone, Gaussian smearing of 0.01 eV and a dipole correction. Each gas is one molecule in a box, at the same cutoff. Structures were converged on r²SCAN+rVV10's own forces, to 0.03 eV/Å unless a doubt says otherwise, by our optimiser, in which a learned potential only chooses the next point. Each energy is then a single point with a search for lower electronic states, magnetic ones included. The values in HSE06-D3(BJ), rev-vdW-DF2, RPBE and ωB97M-V are such single points on r²SCAN+rVV10's structures, and not those methods' own minima or saddles. RPBE has no dispersion term, so can put a state that dispersion binds, as it does a large adsorbed molecule, far too high.", "search": "Paths were searched with the potential PET-MAD (PET-MAD-S 1.6, learned from r²SCAN without spin), with D3(BJ) added. From 2 choices of reacting atoms it relaxed 224 poses with the bonds half made, tried to climb from 40 of them to saddles, and drove the bonds from 52 other starts, and found 3 paths, repeats included. A second learned potential made 173 further searches for saddles and relaxed 200 poses of the adsorbed gas. 5 of the lowest paths were then tried in DFT. The record gives one that runs downhill from the gas if there is one, and otherwise the lowest, preferring those without side reactions. Each saddle has a negative curvature in DFT, and was followed down on both sides. A lower path, or another reaction altogether, may exist. Any barrier between the gas and the path's start wasn't searched for in DFT.", "zero_point_terms": "They are harmonic, from the vibrations of 18 atoms at and around the reacting bonds, with all the others held. Each is for r²SCAN+rVV10's own states, and needn't suit a method whose value is between others. None is given for a value whose free molecule isn't wholly among those atoms.", "warnings": "The optimiser's points go through the program's interface for dynamics, which can warn of a trajectory's energy whenever the search jumps to an unrelated structure. A real change of electronic state at a given structure shows against its single point, and is then listed as a doubt."}, "known_errors": ["This sort of step hasn't been checked against measurements. Where 17 of our saddles' energies from the gas were set against experiments, mostly for small molecules on silicon and metals, r²SCAN+rVV10 was off by 0.38 eV on average (70% of their mean size), and too low in 16. On the same structures the error was 0.30 eV (55%) in rev-vdW-DF2, 0.28 eV (51%) in RPBE.", "In 97 random steps of this kind, searched with one potential, a second search with twice the tries found a path more than 0.1 eV lower, or one with no barrier, in 16, where barriers averaged 0.9 eV. Three slower ones hadn't ended, and neither search can find a mechanism that wasn't among its routes.", "On our structures, mostly of non-metals, VASP's single points repeated 133 of r²SCAN+rVV10's barriers to 0.008 eV on average (1% of their mean size), and 159 reaction energies to 0.012 eV (1%). A finer k-mesh moved such values by under 0.01 eV on average (under 1%), and by 0.17 eV at most.", "Energies are electronic ones, extrapolated to no smearing, with no zero-point, thermal or entropy terms and no spin–orbit coupling. They hold for this slab and coverage, and the slab's size wasn't varied for this case."], "doubts": ["Some of these results are doubtful; see the notes after them."], "reacting_bonds": {"site_and_mechanism": "across the silyl group's Si–O bond", "bonds_to_form": ["Zr125–O98", "Si112–N136"], "bonds_to_break": ["Si112–O98"], "bonds_free_to_break_or_stay": ["Zr125–N136"]}, "outcome": "Two saddles were found on the path.", "values": [{"quantity": "barrier", "definition": "The energy of saddle 1 less that of the adsorbed complex. It's the path's largest rise from a minimum to a later saddle. The path itself starts 0.22 eV above the latter, and no barrier between those two was calculated.", "eV": {"r²SCAN+rVV10": 1.8, "HSE06-D3(BJ)": 2.02, "rev-vdW-DF2": 1.95, "RPBE": 2.95, "ωB97M-V": 1.76}, "agreement": "The slab's 4 methods with dispersion span 0.26 eV, or 14% of r²SCAN+rVV10's value.", "zero_point_term_to_add_eV": {"r²SCAN+rVV10": -0.01}}, {"quantity": "saddle's energy from the gas", "definition": "The energy of saddle 1 less that of the reactants apart. It's negative where the saddle lies below the gas's level.", "eV": {"r²SCAN+rVV10": 0.77, "HSE06-D3(BJ)": 0.93, "rev-vdW-DF2": 1.06, "RPBE": 3.45, "ωB97M-V": 0.73}, "agreement": "The slab's 4 methods with dispersion agree on the sign, and span 0.33 eV, or 43% of r²SCAN+rVV10's value. RPBE, without dispersion, has the same sign as r²SCAN+rVV10."}, {"quantity": "reverse barrier, with further reactions", "definition": "The energy of saddle 1 less that of the path's end. It's the largest such rise on the way back from the path's end. It isn't that of the equation as written, since other bonds have changed too (in the path's end, H109–N145 formed).", "eV": {"r²SCAN+rVV10": 2.15, "HSE06-D3(BJ)": 2.18, "rev-vdW-DF2": 2.22, "RPBE": 2.39, "ωB97M-V": 2.21}, "agreement": "The slab's 4 methods with dispersion span 0.07 eV, or 3% of r²SCAN+rVV10's value.", "zero_point_term_to_add_eV": {"r²SCAN+rVV10": -0.05}}, {"quantity": "largest rise", "definition": "Each method's own largest rise from one state to a later one, between the reactants and the products, among the states that it calculated. In r²SCAN+rVV10 it's from the adsorbed complex to saddle 1.", "eV": {"r²SCAN+rVV10": 1.8, "HSE06-D3(BJ)": 2.02, "rev-vdW-DF2": 1.95, "RPBE": 3.45, "ωB97M-V": 1.76}, "agreement": "The slab's 4 methods with dispersion span 0.26 eV, or 14% of r²SCAN+rVV10's value.", "zero_point_term_to_add_eV": {"r²SCAN+rVV10": -0.01}}, {"quantity": "adsorption energy", "definition": "The energy of the adsorbed complex less that of the reactants apart. It's negative where the gas binds, before it reacts. Only places near the reacting sites were searched.", "eV": {"r²SCAN+rVV10": -1.03, "HSE06-D3(BJ)": -1.08, "rev-vdW-DF2": -0.89, "RPBE": 0.51, "ωB97M-V": -1.03}, "agreement": "The slab's 4 methods with dispersion agree on the sign, and span 0.19 eV, or 18% of r²SCAN+rVV10's value. RPBE, without dispersion, has the opposite sign to r²SCAN+rVV10."}, {"quantity": "reaction energy, with further reactions", "definition": "The energy of the products apart less that of the reactants apart. It's negative where the step releases energy. The surface after was relaxed from this path's end, and may not be in its lowest form. It isn't that of the equation as written, since other bonds have changed too (in the surface after the step, H109–N145 formed).", "eV": {"r²SCAN+rVV10": -2.03, "HSE06-D3(BJ)": -1.91, "rev-vdW-DF2": -1.82, "RPBE": -0.87, "ωB97M-V": -2.11}, "agreement": "The slab's 4 methods with dispersion agree on the sign, and span 0.29 eV, or 14% of r²SCAN+rVV10's value. RPBE, without dispersion, has the same sign as r²SCAN+rVV10."}, {"quantity": "reaction energy to the lowest product found", "definition": "The same equation's energy, to the lowest product of a separate search over sites and conformers, which a learned potential proposed and DFT relaxed. No path to that product was calculated. This case's series take this value. Its route or site, before it relaxed: across the silyl group's Si–O bond. In it O98 is bonded to Si74 and Zr125; Zr125 is bonded to O98, N127, N154, N145 and O104.", "eV": {"r²SCAN+rVV10": -0.89, "HSE06-D3(BJ)": -0.83, "rev-vdW-DF2": -0.78, "RPBE": -0.11, "ωB97M-V": -0.91}, "agreement": "The slab's 4 methods with dispersion agree on the sign, and span 0.13 eV, or 15% of r²SCAN+rVV10's value. RPBE, without dispersion, has the same sign as r²SCAN+rVV10."}, {"quantity": "reaction energy before anything leaves, with further reactions", "definition": "The energy of the path's end less that of the reactants apart. It isn't that of the equation as written, since other bonds have changed too (in the path's end, H109–N145 formed).", "eV": {"r²SCAN+rVV10": -1.38, "HSE06-D3(BJ)": -1.25, "rev-vdW-DF2": -1.16, "RPBE": 1.06, "ωB97M-V": -1.48}, "agreement": "The slab's 4 methods with dispersion agree on the sign, and span 0.32 eV, or 23% of r²SCAN+rVV10's value. RPBE, without dispersion, has the opposite sign to r²SCAN+rVV10."}, {"quantity": "desorption energy of what leaves, with further reactions", "definition": "The energy of the products apart less that of the path's end. It includes the surface's relaxation afterwards, and no barrier to it was searched for. It isn't that of the equation as written, since other bonds have changed too (in the surface after the step, H109–N145 formed; in the path's end, H109–N145 formed).", "eV": {"r²SCAN+rVV10": -0.65, "HSE06-D3(BJ)": -0.67, "rev-vdW-DF2": -0.65, "RPBE": -1.92, "ωB97M-V": -0.63}, "agreement": "The slab's 4 methods with dispersion agree on the sign, and span 0.04 eV, or 6% of r²SCAN+rVV10's value. RPBE, without dispersion, has the same sign as r²SCAN+rVV10."}], "notes": ["The first search's path had its top at +0.77 eV from the reactants apart in r²SCAN+rVV10, and a saddle at which none of the step's bonds was clearly changing. So the search was repeated from another seed. That gave a path whose saddles and end reach +0.92 eV, and whose last energy, with any further reactions, is -0.89 eV. It was less sound or not clearly better, so this record gives the first. The first's last energy is -2.03 eV.", "No rate is given, since the barrier or the vibrations that were calculated don't support one."], "states": {"about": "All of these are r²SCAN+rVV10's, unless a key names another method. An atom's number is its place in the cell, and a bonded neighbour is any atom within about 1.3 times the sum of the covalent radii, which at a saddle can be a mere contact. Energies count from the surface before the step, with any arriving gas far away. An imaginary wavenumber is from DFT's curvature along a direction that the optimiser's model gave, so its size is a lower limit. Stiff vibrations are the harmonic ones above 1300 cm⁻¹, of the atoms around the reacting bonds alone. A slab's gap and edges are those of the whole thin slab at its k-points, surface states and underside included, so they aren't the material's own. Where a molecule has no bound empty level, its LUMO is a state of its box. The dipole is the whole cell's, and is positive where its positive end is on top.", "in_order": [{"state": "the surface before the step", "is": "a minimum", "lengths_Å": {"Si112–O98": 1.67}, "stiff_vibrations_per_cm": [1428, 3034, 3074, 3096, 3817], "bonded_neighbours_Å": {"O98": "Si74 1.60, Si112 1.67", "Si112": "O98 1.67, C121 1.86, C117 1.86, C113 1.86"}, "bader_charges_e": {"O98": -1.69, "Si112": 3.05}, "gap_eV": {"r²SCAN+rVV10": 5.97, "HSE06-D3(BJ)": 6.82}, "band_edges_from_the_vacuum_eV": {"r²SCAN+rVV10": {"highest_filled": -7.32, "lowest_empty": -1.35}, "HSE06-D3(BJ)": {"highest_filled": -7.99, "lowest_empty": -1.17}}, "dipole_e_Å": 0.13}, {"state": "the arriving gas", "is": "a molecule of ZrC₈H₂₄N₄", "lengths_Å": {"Zr125–N136": 2.06}, "bonded_neighbours_Å": {"Zr125": "N154 2.06, N136 2.06, N145 2.06, N127 2.06", "N136": "C135 1.44, C137 1.45, Zr125 2.06"}, "bader_charges_e": {"Zr125": 2.36, "N136": -1.26}, "homo_lumo_gap_eV": {"r²SCAN+rVV10": 4.14, "HSE06-D3(BJ)": 4.75}}, {"state": "the adsorbed complex", "is": "a minimum off the path, the lowest that was found with the gas whole, which may lie at another site", "energy_eV": -1.03, "lengths_Å": {"Zr125–N136": 2.11, "N136–H109": 1.75, "Zr125–H109": 3.01}, "stiff_vibrations_per_cm": [1413, 2888, 3054, 3068, 3110], "bonded_neighbours_Å": {"H109": "O105 1.01", "Zr125": "N154 2.03, N127 2.06, N145 2.06, N136 2.11, C153 2.81", "N136": "C137 1.45, C135 1.46, Zr125 2.11"}, "bader_charges_e": {"H109": 0.61, "Zr125": 2.35, "N136": -1.26, "sum over the atoms from the gas": 0.09}, "gap_eV": {"r²SCAN+rVV10": 3.71, "HSE06-D3(BJ)": 4.47}, "dipole_e_Å": 0.48}, {"state": "the path's start", "is": "a minimum", "energy_eV": -0.81, "lengths_Å": {"Zr125–O98": 5.43, "Si112–N136": 4.22, "Si112–O98": 1.67, "Zr125–N136": 2.1}, "other_bonds_since_the_reactants": "O104–Zr125 formed"}, {"state": "saddle 1", "is": "a saddle", "energy_eV": 0.77, "lengths_Å": {"Zr125–O98": 3.67, "Si112–N136": 2.07, "Si112–O98": 1.8, "Zr125–N136": 2.28}, "angles_deg": {"Si112–O98–Zr125": 76, "N136–Zr125–O98": 44, "O98–Si112–N136": 82, "Zr125–N136–Si112": 116}, "imaginary_wavenumber_per_cm": 52, "stiff_vibrations_per_cm": [1425, 3044, 3093, 3170, 3576], "bonded_neighbours_Å": {"O98": "Si74 1.59, Si112 1.80", "Si112": "O98 1.80, C121 1.88, C117 1.94, C113 1.95, N136 2.07", "Zr125": "N154 2.06, N127 2.06, N145 2.08, N136 2.28, O104 2.56", "N136": "C135 1.48, C137 1.49, Si112 2.07, Zr125 2.28"}, "bader_charges_e": {"O98": -1.67, "Si112": 3.01, "Zr125": 2.39, "N136": -1.34}, "gap_eV": {"r²SCAN+rVV10": 3.48, "HSE06-D3(BJ)": 4.44}, "dipole_e_Å": 0.38, "other_bonds_since_the_reactants": "O104–Zr125 formed"}, {"state": "intermediate 1", "is": "a minimum", "energy_eV": 0.57, "lengths_Å": {"Zr125–O98": 3.55, "Si112–N136": 1.92, "Si112–O98": 1.93, "Zr125–N136": 2.34}, "other_bonds_since_the_reactants": "O104–Zr125 formed"}, {"state": "saddle 2", "is": "a saddle", "energy_eV": 0.58, "lengths_Å": {"Zr125–O98": 3.26, "Si112–N136": 1.89, "Si112–O98": 2.1, "Zr125–N136": 2.35}, "angles_deg": {"Si112–O98–Zr125": 80, "N136–Zr125–O98": 52, "O98–Si112–N136": 81, "Zr125–N136–Si112": 114}, "imaginary_wavenumber_per_cm": 32, "stiff_vibrations_per_cm": [1432, 2865, 3021, 3076, 3115], "bonded_neighbours_Å": {"O98": "Si74 1.58, Si112 2.10", "Si112": "C121 1.88, C117 1.89, C113 1.94, N136 1.89, O98 2.10", "Zr125": "N154 2.04, N127 2.05, N145 2.12, N136 2.35, O104 2.59", "N136": "C137 1.48, C135 1.49, Si112 1.89, Zr125 2.35"}, "bader_charges_e": {"O98": -1.63, "Si112": 2.99, "Zr125": 2.4, "N136": -1.43}, "gap_eV": {"r²SCAN+rVV10": 3.53, "HSE06-D3(BJ)": 4.49}, "dipole_e_Å": 0.52, "other_bonds_since_the_reactants": "O104–Zr125 formed"}, {"state": "the path's end", "is": "a minimum", "energy_eV": -1.38, "lengths_Å": {"Zr125–O98": 2.0, "Si112–N136": 1.82, "Si112–O98": 4.63, "Zr125–N136": 2.57}, "stiff_vibrations_per_cm": [1366, 1417, 1547, 2522, 3055, 3096, 3113], "bonded_neighbours_Å": {"O98": "Si74 1.62, Zr125 2.00", "Si112": "N136 1.82, C117 1.85, C113 1.87, C121 1.87", "Zr125": "O98 2.00, N154 2.03, N127 2.04, N145 2.32, N136 2.57, C128 2.83", "N136": "C137 1.48, C135 1.48, Si112 1.82, Zr125 2.57"}, "bader_charges_e": {"O98": -1.52, "Si112": 2.99, "Zr125": 2.46, "N136": -1.48}, "gap_eV": {"r²SCAN+rVV10": 3.93, "HSE06-D3(BJ)": 4.83}, "dipole_e_Å": 1.21, "other_bonds_since_the_reactants": "H109–N145 formed, and O105–H109 parted"}, {"state": "the surface after the step", "is": "a minimum", "lengths_Å": {"Zr125–O98": 2.0}, "stiff_vibrations_per_cm": [1434, 3451], "bonded_neighbours_Å": {"O98": "Si74 1.60, Zr125 2.00", "Zr125": "O98 2.00, O105 2.08, N127 2.02, N154 2.13, N145 2.45"}, "bader_charges_e": {"O98": -1.53, "Zr125": 2.53}, "gap_eV": {"r²SCAN+rVV10": 4.04, "HSE06-D3(BJ)": 5.0}, "band_edges_from_the_vacuum_eV": {"r²SCAN+rVV10": {"highest_filled": -5.22, "lowest_empty": -1.18}, "HSE06-D3(BJ)": {"highest_filled": -5.84, "lowest_empty": -0.84}}, "dipole_e_Å": 0.77, "other_bonds_since_the_reactants": "O105–Zr125 and H109–N145 formed, and O105–H109 parted"}, {"state": "the leaving gas", "is": "a molecule of SiC₅H₁₅N", "lengths_Å": {"Si112–N136": 1.73}, "stiff_vibrations_per_cm": [1415, 3045, 3073, 3092], "bonded_neighbours_Å": {"Si112": "N136 1.73, C117 1.87, C121 1.87, C113 1.88", "N136": "C135 1.45, C137 1.45, Si112 1.73"}, "bader_charges_e": {"Si112": 3.02, "N136": -1.51}, "homo_lumo_gap_eV": {"r²SCAN+rVV10": 4.75, "HSE06-D3(BJ)": 5.11}}]}, "structures": {"about": "Positions in Å of the reacting groups and the atoms that hold them, with the vacuum along +z. The slab is periodic in its plane, so two bonded atoms may be printed a cell apart. The minima and saddles are r²SCAN+rVV10's.", "the path's start": "Si74 1.21 10.55 12.37; O98 1.29 11.10 13.87; O104 5.08 11.77 14.38; H109 1.92 14.28 14.66; Si112 0.90 10.54 15.39; C113 1.19 12.00 16.50; H114 2.22 12.35 16.39; H115 0.52 12.82 16.23; H116 1.02 11.76 17.56; C117 -0.88 10.00 15.43; H118 -1.16 9.70 16.45; H119 -1.05 9.14 14.78; H120 -1.56 10.79 15.12; C121 1.99 9.08 15.76; H122 1.80 8.27 15.05; H123 1.79 8.68 16.76; H124 3.05 9.34 15.71; Zr125 5.64 12.75 16.67; C126 7.70 13.07 19.04; N127 6.33 13.17 18.59; C128 5.47 13.56 19.69; H129 8.07 14.03 19.44; H130 7.80 12.33 19.85; H131 8.35 12.77 18.23; H132 5.76 14.54 20.09; H133 5.52 12.84 20.52; H134 4.43 13.64 19.37; C135 5.61 9.70 16.82; N136 4.78 10.87 17.03; C137 3.99 10.74 18.23; H138 5.00 8.79 16.67; H139 6.24 9.82 15.94; H140 6.27 9.50 17.68; H141 3.45 11.67 18.44; H142 4.61 10.52 19.11; H143 3.23 9.95 18.15; C144 3.22 14.81 17.26; N145 4.25 14.29 16.38; C146 4.74 15.32 15.48; H147 2.83 14.03 17.91; H148 2.37 15.22 16.70; H149 3.60 15.62 17.90; H150 5.51 14.93 14.81; H151 3.94 15.72 14.84; H152 5.17 16.18 16.02; C153 8.37 12.02 15.20; N154 7.49 12.98 15.81; C155 8.03 14.31 15.84; H156 7.99 11.00 15.30; H157 8.53 12.20 14.12; H158 9.37 12.03 15.69; H159 7.41 14.97 16.46; H160 9.04 14.33 16.31; H161 8.11 14.78 14.85", "saddle 1": "Si74 1.19 10.69 12.59; O98 1.42 11.11 14.10; O104 4.76 11.70 14.16; H109 1.87 14.28 14.54; Si112 0.59 10.88 15.68; C113 0.24 11.33 17.54; H114 0.95 12.04 17.98; H115 -0.74 11.83 17.58; H116 0.19 10.48 18.21; C117 -0.65 12.27 15.16; H118 -1.66 11.99 15.49; H119 -0.65 12.46 14.09; H120 -0.38 13.20 15.67; C121 -0.27 9.22 15.46; H122 -0.61 9.07 14.43; H123 -1.15 9.18 16.11; H124 0.36 8.36 15.72; Zr125 3.97 12.04 16.58; C126 4.72 11.33 19.48; N127 3.85 12.14 18.63; C128 2.92 12.85 19.49; H129 5.24 11.96 20.22; H130 4.14 10.59 20.05; H131 5.47 10.81 18.89; H132 3.46 13.50 20.20; H133 2.31 12.16 20.08; H134 2.24 13.48 18.92; C135 3.17 9.41 15.35; N136 2.49 10.32 16.29; C137 2.48 9.57 17.57; H138 3.27 9.84 14.36; H139 4.15 9.12 15.72; H140 2.60 8.47 15.24; H141 2.17 10.18 18.40; H142 3.49 9.19 17.79; H143 1.82 8.70 17.49; C144 2.47 14.85 16.83; N145 3.37 13.97 16.10; C146 4.48 14.76 15.54; H147 1.56 14.32 17.12; H148 2.16 15.70 16.20; H149 2.94 15.26 17.73; H150 5.27 14.11 15.14; H151 4.13 15.40 14.71; H152 4.93 15.41 16.29; C153 6.82 10.60 16.07; N154 5.99 11.63 16.65; C155 6.79 12.71 17.19; H156 6.23 9.76 15.70; H157 7.44 10.98 15.24; H158 7.53 10.18 16.80; H159 6.15 13.48 17.64; H160 7.47 12.36 17.98; H161 7.41 13.19 16.41", "saddle 2": "Si74 1.18 10.66 12.60; O98 1.32 11.08 14.12; O104 4.61 11.52 14.09; H109 1.82 14.37 14.65; Si112 0.36 10.44 15.86; C113 -0.50 10.03 17.56; H114 -0.31 10.74 18.37; H115 -1.58 10.11 17.34; H116 -0.34 9.02 17.95; C117 -0.39 12.17 15.73; H118 -1.07 12.13 14.87; H119 0.33 12.95 15.49; H120 -0.97 12.46 16.61; C121 -0.42 8.96 14.99; H122 -0.13 8.75 13.97; H123 -1.50 9.13 14.99; H124 -0.24 8.06 15.59; Zr125 3.47 12.07 16.35; C126 3.76 12.11 19.51; N127 2.98 12.38 18.32; C128 1.65 12.82 18.69; H129 3.86 13.01 20.13; H130 3.27 11.35 20.13; H131 4.75 11.75 19.25; H132 1.67 13.79 19.20; H133 1.18 12.10 19.37; H134 1.00 12.91 17.82; C135 2.84 9.19 15.47; N136 2.15 10.14 16.38; C137 2.32 9.54 17.73; H138 2.91 9.59 14.47; H139 3.84 8.97 15.85; H140 2.31 8.23 15.41; H141 1.79 10.11 18.49; H142 3.38 9.51 17.99; H143 1.94 8.51 17.74; C144 2.48 15.11 16.66; N145 3.08 14.08 15.81; C146 4.32 14.62 15.24; H147 1.46 14.84 16.94; H148 2.42 16.07 16.12; H149 3.07 15.27 17.58; H150 5.01 13.83 14.93; H151 4.13 15.24 14.36; H152 4.86 15.23 15.97; C153 6.28 10.61 16.47; N154 5.42 11.72 16.83; C155 6.20 12.84 17.33; H156 5.69 9.76 16.12; H157 6.99 10.88 15.67; H158 6.87 10.27 17.33; H159 5.54 13.66 17.64; H160 6.79 12.55 18.21; H161 6.90 13.23 16.58", "the path's end": "Si74 1.10 10.64 12.60; O98 1.11 11.10 14.15; O104 4.99 11.44 14.09; H109 1.35 13.97 15.26; Si112 -1.70 8.81 17.02; C113 -1.83 8.96 18.88; H114 -1.34 9.85 19.27; H115 -2.89 9.04 19.14; H116 -1.43 8.09 19.40; C117 -2.79 10.06 16.20; H118 -3.77 9.61 16.02; H119 -2.42 10.39 15.23; H120 -2.92 10.93 16.83; C121 -2.25 7.09 16.52; H122 -2.26 6.98 15.43; H123 -3.27 6.93 16.87; H124 -1.62 6.29 16.92; Zr125 1.00 11.34 16.13; C126 -1.02 12.46 18.44; N127 -0.59 12.18 17.09; C128 -1.30 12.98 16.10; H129 -0.97 13.53 18.67; H130 -2.06 12.15 18.60; H131 -0.40 11.93 19.16; H132 -1.15 14.05 16.25; H133 -2.38 12.79 16.11; H134 -0.95 12.75 15.09; C135 0.29 8.33 15.26; N136 0.04 9.00 16.56; C137 0.87 8.30 17.57; H138 -0.39 8.71 14.49; H139 1.31 8.51 14.93; H140 0.16 7.25 15.34; H141 0.85 8.82 18.52; H142 1.90 8.24 17.22; H143 0.52 7.27 17.72; C144 1.66 14.38 17.22; N145 1.86 13.49 16.07; C146 3.28 13.50 15.69; H147 0.60 14.50 17.42; H148 2.09 15.36 17.02; H149 2.15 13.97 18.11; H150 3.45 12.78 14.89; H151 3.58 14.49 15.34; H152 3.90 13.21 16.54; C153 3.78 9.99 16.69; N154 2.63 10.72 17.17; C155 2.74 11.08 18.56; H156 3.61 9.65 15.66; H157 4.68 10.62 16.68; H158 3.98 9.11 17.31; H159 1.84 11.63 18.90; H160 2.85 10.20 19.21; H161 3.60 11.74 18.75"}, "notes_on_the_results": {"doubts": ["What leaves is still bonded at the path's end (Zr125–N136), yet its leaving costs little or nothing. The surface's rearrangement afterwards probably hides that cost, so the desorption energy and the largest rise may be far too low.", "By the path's end, H109–N145 formed, and O105–H109 parted too. The equation doesn't show that, and the energies include it.", "One of the potential's lowest adsorbed complexes reacted as DFT relaxed it, by this step or another, so there may be a way with no barrier, or a deeper well before the saddle.", "At saddle 1 none of the step's own bonds is clearly forming or breaking: each is either well beyond a bond's length or little changed by the unstable mode, in which H115 moves most. So it's either a very loose saddle or that of another motion on the way, such as a group's turning. Values that rest on it are this path's, and a better path may lie lower."]}, "run_times": ["search for the lowest product with the learned potential PET-MAD and D3(BJ), 2 runs (134 to 161 atoms): 604 to 1,636 s each on 16 vCPUs (AMD EPYC).", "first guesses at the step's saddles with the learned potential PET-MAD and D3(BJ), 3 runs (134 to 161 atoms): 273 to 1,627 s each on 16 vCPUs (AMD EPYC, Intel Xeon).", "relaxations with a learned potential, and not DFT, 4 runs (124 to 161 atoms): 37 to 82 s each on one shared H100.", "checks of the proposed structures with the learned potential PET-MAD and D3(BJ), 4 runs (134 to 161 atoms): 56 to 3,063 s each on 8 vCPUs (AMD EPYC, Intel Xeon).", "r²SCAN+rVV10 relaxation in our DFT code, with the learned potential PET-MAD choosing the steps, 22 runs (112 to 161 atoms): 32 to 854 s each on 16 vCPUs (AMD EPYC, Intel Xeon).", "r²SCAN+rVV10 single point in our DFT code, with a search for lower electronic states, 30 runs (112 to 161 atoms): 43 to 543 s each on 16 vCPUs (AMD EPYC, AMD EPYC 9755, Intel Xeon).", "r²SCAN+rVV10 relaxation of a molecule in our DFT code, with the learned potential PET-MAD choosing the steps, 3 runs (22 atoms): 37 to 110 s each on 8 vCPUs (AMD EPYC, AMD EPYC 9755).", "r²SCAN+rVV10 single point of a molecule in our DFT code, with a search for lower electronic states, 3 runs (22 atoms): 52 to 83 s each on 8 vCPUs (AMD EPYC, AMD EPYC 9755).", "search for the step's paths with the learned potential PET-MAD and D3(BJ), 2 runs (161 atoms): 17,745 to 35,212 s each on 16 vCPUs (AMD EPYC, Intel Xeon).", "searches for saddles and their ends with a learned potential, and not DFT, 6 runs (161 atoms): 46 to 900 s each on one shared H100.", "turning groups about their bonds, with no energies, 2 runs: 4 s each on 4 vCPUs (AMD EPYC, Intel Xeon).", "r²SCAN+rVV10 relaxation of a molecule in our DFT code, with the learned potential PET-MAD choosing the steps (37 atoms): 56 s on 16 vCPUs (AMD EPYC).", "r²SCAN+rVV10 single point of a molecule in our DFT code, with a search for lower electronic states (37 atoms): 48 s on 16 vCPUs (AMD EPYC).", "r²SCAN+rVV10 search for saddles and their ends in our DFT code, with the learned potential PET-MAD choosing the steps, 3 runs (161 atoms): 1,731 to 4,973 s each on 16 vCPUs (AMD EPYC, AMD EPYC 9755, Intel Xeon).", "rev-vdW-DF2 single point in our DFT code, with a search for lower electronic states, 2 runs (124 to 139 atoms): 45 to 400 s each on 16 vCPUs (AMD EPYC, Intel Xeon).", "RPBE single point in our DFT code, with a search for lower electronic states, 2 runs (124 to 139 atoms): 31 to 50 s each on 16 vCPUs (AMD EPYC).", "HSE06-D3(BJ) single point in our DFT code, with a search for lower electronic states, 2 runs (124 to 139 atoms): 212 to 308 s each on 16 vCPUs (AMD EPYC).", "a run of our DFT code that needed more memory (139 atoms): 670 s on 16 vCPUs (Intel Xeon).", "ωB97M-V single point in our DFT code, with a search for lower electronic states (139 atoms): 925 s on 32 vCPUs (AMD EPYC 9755).", "rev-vdW-DF2 single point of a molecule in our DFT code, with a search for lower electronic states (37 atoms): 21 s on 16 vCPUs (AMD EPYC).", "RPBE single point of a molecule in our DFT code, with a search for lower electronic states (37 atoms): 14 s on 16 vCPUs (AMD EPYC).", "HSE06-D3(BJ) single point of a molecule in our DFT code, with a search for lower electronic states (37 atoms): 14 s on one H200.", "ωB97M-V single point of a molecule in our DFT code, with a search for lower electronic states (37 atoms): 23 s on one H200.", "rev-vdW-DF2 single point of a molecule in our DFT code, with a search for lower electronic states, 2 runs (22 atoms): 40 to 76 s each on 8 vCPUs (AMD EPYC 9755, Intel Xeon).", "RPBE single point of a molecule in our DFT code, with a search for lower electronic states, 2 runs (22 atoms): 11 to 47 s each on 8 vCPUs (AMD EPYC, Intel Xeon).", "HSE06-D3(BJ) single point of a molecule in our DFT code, with a search for lower electronic states (22 atoms): 39 s on 16 vCPUs (Intel Xeon).", "ωB97M-V single point of a molecule in our DFT code, with a search for lower electronic states (22 atoms): 159 s on 16 vCPUs (Intel Xeon).", "ωB97M-V single point in our DFT code, with a search for lower electronic states (124 atoms): 459 s on 16 vCPUs (AMD EPYC).", "rev-vdW-DF2 single points on 5 structures in our DFT code, with a search for lower electronic states (161 atoms): 420 s on 16 vCPUs (Intel Xeon).", "RPBE single points on 5 structures in our DFT code, with a search for lower electronic states (161 atoms): 207 s on 16 vCPUs (AMD EPYC).", "HSE06-D3(BJ) single points on 5 structures in our DFT code, with a search for lower electronic states (161 atoms): 1,647 s on 16 vCPUs (Intel Xeon).", "ωB97M-V single points on 5 structures in our DFT code, with a search for lower electronic states (161 atoms): 7,968 s on 16 vCPUs (Intel Xeon).", "r²SCAN+rVV10 force constants by finite differences in our DFT code, 12 runs (37 to 161 atoms): 471 to 2,560 s each on 16 vCPUs (AMD EPYC, Intel Xeon).", "r²SCAN+rVV10 force constants by finite differences in our DFT code, 2 runs (22 atoms): 693 to 855 s each on 8 vCPUs (Intel Xeon).", "HSE06-D3(BJ) single point of a molecule in our DFT code, with a search for lower electronic states (22 atoms): 10 s on one H100.", "ωB97M-V single point of a molecule in our DFT code, with a search for lower electronic states (22 atoms): 13 s on one H100.", "rev-vdW-DF2 single points on 4 structures in our DFT code, with a search for lower electronic states (161 atoms): 390 s on 16 vCPUs (Intel Xeon 6975P-C).", "RPBE single points on 4 structures in our DFT code, with a search for lower electronic states (161 atoms): 521 s on 16 vCPUs (Intel Xeon).", "HSE06-D3(BJ) single points on 4 structures in our DFT code, with a search for lower electronic states (161 atoms): 78 s on one H100.", "ωB97M-V single points on 4 structures in our DFT code, with a search for lower electronic states (161 atoms): 136 s on one H100."]}